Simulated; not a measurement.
{"formula": "CaAgMnCl6", "space_group": "P-31c", "property": "electric field gradients and quadrupole couplings", "method": {"name": "r²SCAN+U (U = 1.7 eV on Mn)", "program": "dft", "known_error": "In our tests on 74 crystals, none a known magnet or with a U, 83 quadrupole couplings lay typically 10% from the measured ones, but small ones can be far off, and in four salts with nearly degenerate d orbitals Fe's Mössbauer splittings were mostly 1.6 to 3 times too large."}, "notes": ["The gradients are for atoms at rest. Vzz is the tensor's principal value of largest size. A coupling is the size of eQVzz/h, for the isotope's tabulated quadrupole moment Q (Stone, IAEA, INDC(NDS)-0833, 2021).", "The gradients are those of the magnetic state, whose order, uneven filling of the orbitals or slight distortion can give a site a gradient or an asymmetry that the structure's symmetry forbids. Where it makes a site's atoms differ, the largest is given. An NQR line leaves out the hyperfine field of that order, which would split it.", "The remaining notes are on the crystal's structure and ground state.", "r²SCAN+U can choose the wrong magnetic order, or give one to a crystal that really has none."], "caution": "Some of these results are doubtful; see the notes after them.", "structure": {"cell": {"a": 6.565, "c": 11.606}, "sites": [["Ag", "2b", 0, 0, 0], ["Ca", "2c", "1/3", "2/3", 0.25], ["Mn", "2d", "2/3", "1/3", 0.25], ["Cl", "12i", 0.0325, 0.3561, 0.6274]], "relaxed_in": "r²SCAN+U (U = 1.7 eV on Mn)", "starting_structure": "a calculated one from the Alexandria database"}, "values": {"sites": {"Ag": {"Vzz_1e21_V_per_m2": -0.87, "asymmetry": 0.0}, "Ca": {"Vzz_1e21_V_per_m2": 1.04, "asymmetry": 0.0, "isotope": "43Ca", "quadrupole_coupling_size_MHz": 1.02, "highest_NQR_line_MHz": 0.219}, "Mn": {"Vzz_1e21_V_per_m2": -0.32, "asymmetry": 0.0, "isotope": "55Mn", "quadrupole_coupling_size_MHz": 2.57, "highest_NQR_line_MHz": 0.772}, "Cl": {"Vzz_1e21_V_per_m2": 13.4, "asymmetry": 0.61, "Vzz_axis": "at 20° to its shortest bond (to Mn)", "isotope": "35Cl", "quadrupole_coupling_size_MHz": 26.4, "highest_NQR_line_MHz": 14.0}}}, "ground_state": {"method": "r²SCAN+U", "program": "dft", "energy_above_hull_meV_per_atom": 33, "magnetic_order": "ferromagnetic"}, "notes_on_the_results": {"notes": ["By Löwdin's projections, Cl's p orbital along the axis of Vzz holds 1.73 electrons, and the two across it 1.90 each on average. These counts move charge from anions to cations, so they compare only between sites with like neighbours, and to about 0.03 electron. In our tests an imbalance of under 0.2 electron followed the gradient poorly.", "At Ag, Ca and Mn, a coarser mesh of k-points may change the gradient by up to a quarter, or by 0.04 × 10²¹ V/m² where it is small.", "The remaining notes are on the crystal's structure and ground state.", "The Mn ions lie on a symmetry axis and, by a rough count from the net moment, may have their d level partly filled. Uniform strains that split it led to no clearly lower state, but no run started from a Jahn–Teller distortion that alternates from ion to ion. So r²SCAN+U could have missed a gap that needs such a distortion, or an order of the orbitals or charges.", "The electrons with a U may settle in several states, and this is the lowest that a search found in this cell.", "The crystal comes out as a metal with its U, which suits insulators: a U favours moments, and an order of charges or orbitals that would open a gap can be missed."]}, "run_times": {"this_property": ["r²SCAN+U single point with electric field gradients, 2 runs (18 atoms, spin-polarised): 81 s (320 k-points) and 90 s (600 k-points) on 16 vCPUs (Intel Xeon).", "r²SCAN+U single point (18 atoms, 320 k-points, spin-polarised): 76 s on 16 vCPUs (Intel Xeon).", "Together these used 66 vCPU-minutes."]}}